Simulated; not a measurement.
{"series": "CH3C(CH2)CHC(CH3)CH2O* → dmpd* + O* (dmpd is 2,4-dimethylpentadienyl, C7H11), on the clean faces of conductors", "what_changes": "the face", "about": "These values are gathered from the members' own records, and the series may have further members that aren't given here. A pair of members is compared in the methods that have both. The methods disagree on it if two put it in opposite orders, each by more than any stated margin, and it's otherwise too close to tell if one is within that margin. Signs are counted likewise. A percentage is null where the mean size is within the margin. Agreement between methods doesn't show that they're right.", "quantities": [{"quantity": "the reaction's energy, in eV", "methods_and_checks": ["Plane-wave PAW DFT. rev-vdW-DF2 made the structures and vibrations, from starts that learned potentials proposed, and r²SCAN+rVV10, optB88-vdW and RPBE are single points on those structures. optB88-vdW is close kin to rev-vdW-DF2, so their agreement shows little, and RPBE has no dispersion, so it binds large fragments too weakly. A star marks what is adsorbed. Each fragment is alone in its cell on a clean face, where a film that grows is crowded and rough. Energies are electronic, with no zero-point energy unless they say so. Against 9 binding energies of H, O and small molecules on Ru, Rh and Ir, derived from measurements, the mean absolute error was 0.33 eV (29% of the mean size) in rev-vdW-DF2, 0.49 (43%) in r²SCAN+rVV10, 0.33 (29%) in optB88-vdW and 0.29 (25%) in RPBE. In rev-vdW-DF2, all of them were too strong. RPBE's error is mostly that of NH₃ and two alkanes, which it binds too weakly or not at all. In rev-vdW-DF2, 7 differences between them of over 0.2 eV (0.61 on average) were 25% off, and 100% had the right sign. So rev-vdW-DF2 missed our pass mark (0.2 eV and 25%, with differences under 50% off and 85% right in sign). Trends between faces are barely tested. No measured case had a halogen, a precursor or a large ligand, or was on Mo or a compound."], "members": [{"member": "Ru(0001)", "rev-vdW-DF2": -1.14, "r²SCAN+rVV10": -1.26, "optB88-vdW": -1.04, "RPBE": -1.07}, {"member": "Ru(10-11)", "rev-vdW-DF2": -1.19, "r²SCAN+rVV10": -1.23, "optB88-vdW": -1.13, "RPBE": -1.15}], "agreement": {"margin": 0.05, "all methods but RPBE": {"on_each_member's_sign": {"agree": 2, "disagree": 0}, "on_each_pair's_order": {"agree": 0, "disagree": 0, "too_close_to_tell": 1}}, "all methods": {"on_each_member's_sign": {"agree": 2, "disagree": 0}, "on_each_pair's_order": {"agree": 0, "disagree": 0, "too_close_to_tell": 1}}, "r²SCAN+rVV10 against rev-vdW-DF2": {"on_each_member's_sign": {"agree": 2, "disagree": 0}, "on_each_pair's_order": {"agree": 0, "disagree": 0, "too_close_to_tell": 1}, "mean_difference": -0.08, "mean_absolute_difference_as_percent_of_the_mean_size": 6.9, "mean_absolute_difference_in_changes_between_members_as_percent_of_their_mean_size": 160.0}, "optB88-vdW against rev-vdW-DF2": {"on_each_member's_sign": {"agree": 2, "disagree": 0}, "on_each_pair's_order": {"agree": 0, "disagree": 0, "too_close_to_tell": 1}, "mean_difference": 0.08, "mean_absolute_difference_as_percent_of_the_mean_size": 6.9, "mean_absolute_difference_in_changes_between_members_as_percent_of_their_mean_size": 80.0}, "RPBE against rev-vdW-DF2": {"on_each_member's_sign": {"agree": 2, "disagree": 0}, "on_each_pair's_order": {"agree": 0, "disagree": 0, "too_close_to_tell": 1}, "mean_difference": 0.055, "mean_absolute_difference_as_percent_of_the_mean_size": 4.7, "mean_absolute_difference_in_changes_between_members_as_percent_of_their_mean_size": 60.0}}}, {"quantity": "the barrier, as the rise from the reactants to the highest of them, the top and the products, in eV", "methods_and_checks": ["Plane-wave PAW DFT. rev-vdW-DF2 made the structures and vibrations, from starts that learned potentials proposed, and r²SCAN+rVV10, optB88-vdW and RPBE are single points on those structures. optB88-vdW is close kin to rev-vdW-DF2, so their agreement shows little, and RPBE has no dispersion, so it binds large fragments too weakly. A star marks what is adsorbed. Each fragment is alone in its cell on a clean face, where a film that grows is crowded and rough. Energies are electronic, with no zero-point energy unless they say so. Against 15 barriers of small molecules on Ru, Rh, Ir and NiAl, derived from measurements (three are those of functionals that match molecular beams, one of them RPBE), the mean absolute error was 0.41 eV (46% of the mean size) in rev-vdW-DF2, 0.50 (55%) in r²SCAN+rVV10, 0.35 (39%) in optB88-vdW and 0.16 (18%) in RPBE. On average rev-vdW-DF2 put the 7 from the gas 0.56 eV (77%) too low, the 5 splittings on the surface 0.29 eV (31%) too low and the 3 recombinations 0.28 eV (22%) too high. In rev-vdW-DF2, 29 differences between them of over 0.2 eV (0.87 on average) were 58% off, and 86% had the right sign. So rev-vdW-DF2 missed our pass mark (0.2 eV and 25%, with differences under 50% off and 85% right in sign). RPBE met it. Trends between faces are barely tested. No measured case had a halogen, a precursor or a large ligand, or was on Mo or a silicide."], "members": [{"member": "Ru(0001)", "rev-vdW-DF2": 0.71, "r²SCAN+rVV10": 0.83, "optB88-vdW": 0.67, "RPBE": 0.68}, {"member": "Ru(10-11)", "rev-vdW-DF2": 0.64, "r²SCAN+rVV10": 0.75, "optB88-vdW": 0.58, "RPBE": 0.63}], "agreement": {"margin": 0.05, "all methods but RPBE": {"on_each_member's_sign": {"agree": 2, "disagree": 0}, "on_each_pair's_order": {"agree": 1, "disagree": 0}}, "all methods": {"on_each_member's_sign": {"agree": 2, "disagree": 0}, "on_each_pair's_order": {"agree": 0, "disagree": 0, "too_close_to_tell": 1}}, "r²SCAN+rVV10 against rev-vdW-DF2": {"on_each_member's_sign": {"agree": 2, "disagree": 0}, "on_each_pair's_order": {"agree": 1, "disagree": 0}, "mean_difference": 0.115, "mean_absolute_difference_as_percent_of_the_mean_size": 17.0, "mean_absolute_difference_in_changes_between_members_as_percent_of_their_mean_size": 14.3}, "optB88-vdW against rev-vdW-DF2": {"on_each_member's_sign": {"agree": 2, "disagree": 0}, "on_each_pair's_order": {"agree": 1, "disagree": 0}, "mean_difference": -0.05, "mean_absolute_difference_as_percent_of_the_mean_size": 7.4, "mean_absolute_difference_in_changes_between_members_as_percent_of_their_mean_size": 28.6}, "RPBE against rev-vdW-DF2": {"on_each_member's_sign": {"agree": 2, "disagree": 0}, "on_each_pair's_order": {"agree": 0, "disagree": 0, "too_close_to_tell": 1}, "mean_difference": -0.02, "mean_absolute_difference_as_percent_of_the_mean_size": 3.0, "mean_absolute_difference_in_changes_between_members_as_percent_of_their_mean_size": 28.6}}}]}